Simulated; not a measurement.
{"formula": "DyCuGe", "space_group": "P6_3mc", "property": "sound speeds, the Debye temperature, and rough estimates of the thermal conductivity", "method": {"name": "Christoffel's equation for sound, starting from the crystal as relaxed in LAK", "program": "VASP 6.6.1", "run_in": "LAK", "by_quantity": ["Debye temperature, longitudinal speed of sound, transverse speed of sound: LAK, from the elastic constants"], "in_general": "The elastic constants, from strained cells in the ground state's own method, give the speeds and the Debye temperature. Cahill's model gives the conductivity of a glass, and Slack's formula a rough one for the crystal, with no scattering calculated and the anharmonicity guessed from Poisson's ratio. In our test on 51 measured crystals, with r²SCAN's elastic constants, Slack's was typically off by a factor of 2.6, either way. The ground state's own program gives the stresses. Our own scripts fit the elastic constants to them, and apply the published formulas.", "caveats": ["Our PAW files hold the 4f electrons of Dy in the core, as those of a trivalent ion, so its 4f moments and levels are left out unless a method treats that shell by name."]}, "structure": {"cell": {"a": 4.281, "c": 7.34}, "sites": [["Dy", "2a", 0, 0, 0], ["Cu", "2b", "1/3", "2/3", 0.2232], ["Ge", "2b", "1/3", "2/3", 0.7722]], "relaxed_in": "LAK", "starting_structure": "a calculated one from the Materials Project"}, "values": {"longitudinal_sound_speed_of_a_polycrystal_in_km/s": 4.34, "shear_sound_speed_of_a_polycrystal_in_km/s": 2.54, "Debye_mean_of_the_sound_speeds_in_km/s": 2.77, "highest_sound_speed_in_any_direction_in_km/s": 4.8, "lowest_sound_speed_in_any_direction_in_km/s": 1.85, "acoustic_impedance_of_a_polycrystal_in_MRayl": 37.0, "Debye_temperature_from_the_elastic_constants_in_K": 307, "least_lattice_thermal_conductivity_at_300_K_by_Cahill's_model_in_W/(m_K)": 0.68, "lattice_thermal_conductivity_at_300_K_by_Slack's_formula_in_W/(m_K)": null}, "notes_on_the_results": {"notes": ["Sound, from the elastic constants by VASP's LAK: in a polycrystal 4.34 km/s lengthwise and 2.54 in shear, from a bulk modulus of 87.2 GPa, a shear modulus of 55.1 GPa and a density of 8.51 g/cm³. Its acoustic impedance is 37.0 MRayl.", "The three waves' speeds in km/s are 4.78, 2.91 and 2.82 along a; 3.14, 2.91 and 2.91 along c. Over all directions they range from 1.85 to 4.80.", "Debye temperature: 307 K, from a mean speed of 2.77 km/s, which is over the single crystal's directions and weights the slowest waves most.", "Cahill's model gives 0.68 W/(m K) at 300 K for the conductivity that its lattice would have as a glass, which is roughly the least that it could have.", "In LAK it is a metal, whose electrons carry and scatter heat, so Slack's estimate is left out."]}, "run_times": {"this_calculation": ["The learned potential PET-OMat, finite-difference Hessian to precondition DFT's relaxation, 4 runs (6 atoms): 14 s each on 4 vCPUs (Intel Xeon), summing to 56 s.", "VASP, LAK relaxation in a fixed cell for the elastic constants, 2 runs (6 atoms, 2,304 k-points): 17 min (8 steps) and 27 min (14 steps) on 16 vCPUs (Intel Xeon).", "VASP, LAK relaxation in a fixed cell for the elastic constants, 2 runs (6 atoms, 2,304 k-points): 37 min (8 steps) and 41 min (7 steps) on 32 vCPUs (AMD EPYC).", "Together these used 54 vCPU-hours."]}}